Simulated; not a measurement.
{"step": "CH3Br* → CH3* + Br*", "face": "Mo(321)", "about": "Part of a network of reactions for the thermal atomic layer deposition of Mo on itself. The slab was cut from the crystal at rev-vdW-DF2's lattice (a = 3.149 Å), and is 8.2 Å thick, with its lowest 45% of atoms held. It has narrow (110) terraces, between close-packed steps. In rev-vdW-DF2's tests of this slab with Cl, CO and an adatom, a finer k-mesh than the energies' moved an energy of adsorption by up to 0.02 eV (0.9%), a wider cell (where the site was the same) by 0.010 eV (0.5%), and more held layers by 0.007 eV (0.4%), where the percentages are of those energies' mean size.", "method": "Plane-wave PAW DFT in our DFT code. rev-vdW-DF2 made the structures and vibrations, from starts that learned potentials proposed, and r²SCAN+rVV10, optB88-vdW and RPBE are single points on those structures. optB88-vdW is close kin to rev-vdW-DF2, so their agreement shows little, and RPBE has no dispersion, so it binds large fragments too weakly. A star marks what is adsorbed. Each fragment is alone in its cell on a clean face, where a film that grows is crowded and rough. Energies are electronic, with no zero-point energy unless they say so. The slab is Mo66, with its lowest 30 atoms held, in a cell of 1.11 nm² by 25 Å, with a dipole correction. Its k-mesh is 2×2 shifted for structures and 3×3 for energies, which are extrapolated from a Gaussian smearing of 0.2 eV. Each energy had a search for lower electronic states. rev-vdW-DF2's also tested for a magnet, and the other methods have spin only where it found one. Wavenumbers are with the slab held still, so by the reduced mass the stretch of a bond to one of its atoms is too low, by up to about half where that atom is much the lighter. Reactants and products are each at their lowest found, and apart, from runs that aren't among those timed here. Free molecules and solids were relaxed in rev-vdW-DF2 too, in cells and meshes of their own, and each method has one cutoff for them and the slab. Atoms count as bonded within 1.22 times the sum of their covalent radii plus 0.1 Å, and hollows of different stacking aren't told apart.", "search": "The learned potential PET-MAD began 18 scans and 40 guesses with the bonds half made, and refined the lowest, which it also tried at 24 other places. Another learned potential climbed from 32 copies of the lowest tops. DFT tried 2 of the lowest paths, and a lower one may exist. Moves between sites and conformers are taken to be faster than the step. One calculator jumped between all these structures, which is the likely cause of any warning on its trajectory's energy.", "known_errors": ["Against 15 barriers of small molecules on Ru, Rh, Ir and NiAl, derived from measurements (three are those of functionals that match molecular beams, one of them RPBE), the mean absolute error was 0.41 eV (46% of the mean size) in rev-vdW-DF2, 0.50 (55%) in r²SCAN+rVV10, 0.35 (39%) in optB88-vdW and 0.16 (18%) in RPBE. On average rev-vdW-DF2 put the 7 from the gas 0.56 eV (77%) too low, the 5 splittings on the surface 0.29 eV (31%) too low and the 3 recombinations 0.28 eV (22%) too high. In rev-vdW-DF2, 29 differences between them of over 0.2 eV (0.87 on average) were 58% off, and 86% had the right sign. So rev-vdW-DF2 missed our pass mark (0.2 eV and 25%, with differences under 50% off and 85% right in sign). RPBE met it. Trends between faces are barely tested. No measured case had a halogen, a precursor or a large ligand, or was on Mo or a silicide.", "A random 162 steps were searched again on PET-MAD alone, about three times as hard and from another seed. In rev-vdW-DF2 its top was over 0.1 eV lower (about 14% of a typical barrier) in 24, and that much higher in 11. Only 10 of the lower ones were converged saddles that lead to the products, and those were at most 0.5 eV lower.", "As a test of the program alone, VASP made r²SCAN+rVV10 single points on the same structures for 1099 steps of smaller fragments without spin. Its barriers differed from our DFT code's by a mean 0.004 eV (0.6% of their mean size), and by at most 0.03."], "outcome": "The top is a saddle that was converged on DFT's forces, with a negative curvature along its mode. DFT relaxations from its two sides gave the structures before and after it. Those could stop at 0.05 eV/Å, so either may be a shelf and no true minimum.", "top_above_the_reactants_eV": {"rev-vdW-DF2": 0.11, "r²SCAN+rVV10": 0.13, "optB88-vdW": 0.08, "RPBE": 0.22, "range": "0.14 eV, 104% of their mean size (0.05 eV without RPBE)"}, "top_above_the_free_molecule_eV": {"rev-vdW-DF2": -0.93, "r²SCAN+rVV10": -1.05, "optB88-vdW": -0.96, "RPBE": -0.19, "range": "0.86 eV, 110% of their mean size (0.12 eV without RPBE)", "signs": "agree"}, "reaction_energy_eV": {"rev-vdW-DF2": -2.64, "r²SCAN+rVV10": -2.93, "optB88-vdW": -2.64, "RPBE": -2.6, "range": "0.33 eV, 12% of their mean size (0.29 eV without RPBE)", "signs": "agree"}, "rates": {"about": "By transition-state theory, at kT/h over the highest in free energy of the top and the two sides, with no tunnelling, diffusion or count of equivalent paths. Where two fragments meet, a constant is per site, and is to be multiplied by both coverages. The adsorbate's atoms vibrate harmonically on a rigid slab, with imaginary modes and those under 50 cm⁻¹ raised to that, which understates the entropy of what is loosely bound.", "°C": [200, 300, 400], "forward": {"rev-vdW-DF2_zero_point_change_to_the_top_eV": -0.05, "rev-vdW-DF2_prefactor_over_the_top_at_300_°C_per_s": "2.8e+12", "log10_rate_constant_per_s": {"rev-vdW-DF2": [11.8, 12.0, 12.1], "r²SCAN+rVV10": [11.6, 11.8, 11.9], "optB88-vdW": [12.1, 12.2, 12.3], "RPBE": [10.6, 11.0, 11.2], "range": [1.5, 1.2, 1.1], "range_without_RPBE": [0.5, 0.4, 0.4]}}, "backward": {"rev-vdW-DF2_zero_point_change_to_the_top_eV": 0.01, "rev-vdW-DF2_prefactor_over_the_top_at_300_°C_per_s": "1.9e+13", "log10_rate_constant_per_s": {"rev-vdW-DF2": [-16.1, -11.0, -7.3], "r²SCAN+rVV10": [-19.5, -13.7, -9.7], "optB88-vdW": [-15.9, -10.8, -7.2], "RPBE": [-16.9, -11.6, -7.9], "range": [3.6, 2.9, 2.5], "range_without_RPBE": [3.6, 2.9, 2.5]}}, "from_the_gas": {"about": "Of an ideal gas that is trapped at every collision, and then either leaves or takes this step, on 15 sites a nm².", "collisions_per_site_and_s_at_10_Pa": [8300.0, 7500.0, 6900.0], "log10_chance_per_collision": {"rev-vdW-DF2": [0.0, 0.0, 0.0], "r²SCAN+rVV10": [0.0, 0.0, 0.0], "optB88-vdW": [0.0, 0.0, 0.0], "RPBE": [-0.6, -0.8, -0.9], "range": [0.6, 0.8, 0.9], "range_without_RPBE": [0.0, 0.0, 0.0]}}}, "in_rev-vdW-DF2": {"apart": {"CH3Br*": "Br to 2 Mo", "Br*": "Br to 2 Mo", "CH3*": "C to 2 Mo"}, "along_the_path": {"before": {"eV_against_the_top_on_the_structures_mesh": -0.1, "parting_C1–Br5_Å": 2.06, "bonded": "Br to 2 Mo"}, "top": {"eV_against_the_top_on_the_structures_mesh": 0.0, "parting_C1–Br5_Å": 2.33, "bonded": "Br to 2 Mo"}, "after": {"eV_against_the_top_on_the_structures_mesh": -2.47, "parting_C1–Br5_Å": 4.34, "bonded": "C to 3 Mo; Br to 2 Mo"}}, "at_the_top": {"bonds_to_the_slab_Å": {"Br5–Mo(s)": [2.63, 2.66]}, "own_bonds_Å": {"C1–H2": 1.09, "C1–H3": 1.09, "C1–H4": 1.09, "C1–Br5": 2.33}, "bader_charge_e": -0.3, "bader_charges_e": {"C1": -0.1, "H2": 0.05, "H3": 0.05, "H4": 0.04, "Br5": -0.34}, "work_function_eV": {"clean": 4.45, "with_it": 4.16}, "d_band_centre_of_the_bonded_atoms_when_clean_eV": -0.15, "largest_move_of_a_slab_atom_Å": 0.08, "wavenumbers_cm-1": "223i 48 63 94 134 152 156 654 752 964 1330 1349 2934 3114 3125", "structure_Å": "C1 0.00 0.00 2.27; H2 -0.63 0.74 1.77; H3 0.31 0.22 3.30; H4 0.70 -0.55 1.65; Br5 -1.61 -1.69 2.21; Mo(s) -1.01 -3.06 0.05; Mo(s) -3.07 -1.14 0.06"}}, "notes": ["No barrier was sought between the gas and its adsorbed state."], "run_times": ["a search for a fragment's poses with the learned potential PET-MAD (71 atoms): 120 s on 16 vCPUs (Intel Xeon).", "a search for a step's saddles with the learned potential PET-MAD (71 atoms): 1,005 s on 16 vCPUs (AMD EPYC).", "rev-vdW-DF2 search for a saddle and its ends in our DFT code, with the learned potential PET-MAD choosing the steps (71 atoms): 706 s on 16 vCPUs (AMD EPYC).", "rev-vdW-DF2 relaxation of a slab in our DFT code (66 atoms): 29 s on 16 vCPUs (AMD EPYC).", "rev-vdW-DF2 single point on a slab in our DFT code, with a search for lower electronic states, 3 runs (66 to 71 atoms): 16 to 300 s each on 16 vCPUs (AMD EPYC).", "r²SCAN+rVV10 single point on a slab in our DFT code, with a search for lower electronic states, 2 runs (66 to 71 atoms): 117 to 194 s each on 16 vCPUs (AMD EPYC).", "optB88-vdW single point on a slab in our DFT code, with a search for lower electronic states, 2 runs (66 to 71 atoms): 36 to 119 s each on 16 vCPUs (AMD EPYC, Intel Xeon).", "RPBE single point on a slab in our DFT code, with a search for lower electronic states, 2 runs (66 to 71 atoms): 34 to 62 s each on 16 vCPUs (AMD EPYC, Intel Xeon).", "searches for saddles and their ends with a learned potential, and not DFT (71 atoms): 8 s on one shared H100.", "rev-vdW-DF2 force constants of an adsorbate by finite differences in our DFT code (71 atoms): 445 s on 16 vCPUs (AMD EPYC)."]}